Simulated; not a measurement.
{"formula": "Ba8RhPd3", "space_group": "C222", "property": "plasma frequency and Fermi velocity", "method": {"name": "r²SCAN", "program": "The DFT code and BoltzTraP2 26.3.1", "known_error": "In our tests on 28 metals, its plasma frequencies missed the measured ones by 13% in the median and were mostly too high, most of all in the magnets Fe and FeSn, at 1.7 and 2.6 times the measured."}, "notes": ["BoltzTraP2 interpolated the bands from 500 irreducible k-points. The sums over the Fermi surface are at 300 K, without spin–orbit coupling. The plasma frequency is Drude's, unscreened. All electrons are taken to have one mean free path λ, which isn't calculated. Correlations that make electrons heavier are left out."], "values": {"plasma_frequency_eV": 1.82, "rms_fermi_velocity_1e5_m_per_s": 3.06, "resistivity_times_mean_free_path_1e-16_ohm_m2": 49.0, "lowest_plasma_frequency_eV": 1.56, "highest_plasma_frequency_eV": 2.01, "resistivity_times_mean_free_path_along_best_axis_1e-16_ohm_m2": 39.5, "resistivity_times_mean_free_path_along_worst_axis_1e-16_ohm_m2": 60.8}, "structure": {"cell": {"a": 9.065, "b": 13.147, "c": 9.091}, "sites": [["Ba", "4g", 0, 0.2324, 0], ["Ba", "4h", 0, 0.2419, 0.5], ["Ba", "8l", 0.234, 0.01, 0.2418], ["Rh", "2a", 0, 0, 0], ["Pd", "2d", 0, 0, 0.5], ["Pd", "4k", 0.25, 0.25, 0.2528]], "relaxed_in": "r²SCAN", "starting_structure": "a calculated one from the Alexandria database"}, "ground_state": {"method": "r²SCAN", "program": "dft", "energy_above_hull_meV_per_atom": 10, "magnetic_order": "none"}, "notes_on_the_results": {"notes": ["The plasma frequency is 2.01 eV along b, 1.86 along a and 1.56 along c, with a root mean square of 1.82. On their own k-mesh, these sums have 0.61 states per eV and atom at the Fermi level.", "The resistivity times λ is 39.5 × 10⁻¹⁶ Ω m² along b, 51.5 along a and 60.8 along c, with a harmonic mean of 49.0."]}, "run_times": {"this_property": ["r²SCAN single point with band energies, 7 runs (12 atoms, 90 k-points): from 18 s (bands at 32 k-points) to 97 s (bands at 320 k-points) on 16 vCPUs (AMD EPYC), summing to 7.7 min.", "BoltzTraP2, band interpolation and Boltzmann transport, 4 runs (12 atoms): from 2 s (7 bands, 32 irreducible k-points) to 4 s (8 bands, 80 irreducible k-points) on 4 vCPUs (Intel Xeon), summing to 12 s.", "Together these used 2.1 vCPU-hours."]}}